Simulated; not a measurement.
{"formula": "HfS3", "space_group": "P2_1/m", "property": "vacancy", "of": {"defect": "Hf vacancy", "charge": 0}, "method": {"name": "r²SCAN+rVV10 supercell, relaxed in a fixed cell", "program": "dft", "known_error": "In 25 pure metals the vacancy's energy was 0.3 eV from the measured one on average and up to 1.1 eV off, and five vacancies other than O's in compounds with a gap were 0.2 to 1.1 eV too low; no alloy or metallic compound was checked, and of magnetic compounds only two oxides, whose O vacancies were 0.3 and 0.9 eV too high."}, "notes": ["It is in a supercell of 64 atoms that repeats every 11.5 Å.", "In the compound the chemical potential of Hf is at most its element's, and wherever it is lower, the vacancy costs less by as much.", "Only the neutral defect was calculated, though in a crystal with a gap a charged one may cost less.", "The values leave out spin–orbit coupling.", "The remaining notes are on the crystal's structure and ground state.", "The gap in r²SCAN+rVV10 is typically 20 to 30% too narrow, by our tests."], "caution": "Some of these results are doubtful; see the notes after them.", "values": {"formation_energy_with_its_atom_put_in_its_element_eV": 7.85, "element_as": "hcp Hf (space group P6_3/mmc)", "change_of_net_moment_muB": 0.0}, "structure": {"cell": {"a": 5.104, "b": 3.596, "c": 8.987, "beta": 97.43}, "sites": [["Hf", "2e", 0.215, 0.25, 0.3453], ["S", "2e", 0.0301, 0.25, 0.8276], ["S", "2e", 0.6232, 0.25, 0.8301], ["S", "2e", 0.7377, 0.25, 0.4467]], "relaxed_in": "r²SCAN+rVV10", "starting_structure": "a calculated one from the Materials Project"}, "ground_state": {"method": "r²SCAN+rVV10", "program": "dft", "energy_above_hull_meV_per_atom": 0, "magnetic_order": "none"}, "notes_on_the_results": {"notes": ["With no atom moved, it would take 9.46 eV in a run without spin, and perhaps far less with spin.", "Relaxing moves the nearest atoms: 8 S by between 2.02 Å inwards and 0.31 Å outwards. The distances that shorten by 0.4 Å or more, to under 3.6 Å, are 1 S–S from 3.41 to 2.23 Å, 1 S–S from 3.60 to 2.33 Å, 1 S–S from 3.57 to 2.60 Å, 1 S–S from 5.07 to 2.88 Å, 1 S–S from 4.71 to 3.25 Å, 2 S–S from 4.15 to 3.27 Å and 2 more, which may include new bonds.", "The crystal's gap in r²SCAN+rVV10 is 1.42 eV, and the vacancy leaves no level deep in it, and no free electrons or holes. Its filled levels lie up to about 0.1 eV above the valence band.", "A learned potential (PET-OMat) gave DFT its first guess. It also pushed the atoms around this vacancy to look for other minima, and the lowest that it reached in that way led DFT to the form that counts. Such a search can miss a still lower one. Six further starting structures for DFT had a new bond or two between the vacancy's anions. Those gave no clearly lower form. Also relaxed: the same site from a starting structure with bonded anions, 0.82 eV higher (its largest move is S's 1.07 Å and its shortest new contact is S–S at 2.40 Å); the same site from its first guess, 0.98 eV higher (its largest move is S's 0.41 Å); the same site from a starting structure with bonded anions, 1.06 eV higher (its largest move is S's 0.59 Å and its shortest new contact is S–S at 2.11 Å); the same site from a starting structure with bonded anions, 1.13 eV higher."]}, "run_times": {"this_property": ["The learned potential PET-OMat, relaxations of a supercell with a vacancy (63 atoms, 1 defect position): 66 s on 16 vCPUs (AMD EPYC).", "r²SCAN+rVV10 relaxation in a fixed cell, 17 runs (9 k-points): from 51 s (63 atoms, 5 steps) to 3.5 min (63 atoms, spin-polarised, 9 steps) on 16 vCPUs (AMD EPYC), summing to 38 min.", "r²SCAN+rVV10 single point, 20 runs (63 atoms): from 28 s (9 k-points) to 2.1 min (9 k-points, spin-polarised) on 16 vCPUs (AMD EPYC), summing to 27 min.", "r²SCAN+rVV10 single point, 2 runs (8 atoms): 10 s (72 k-points) and 12 s (128 k-points) on 4 vCPUs (AMD EPYC).", "Together these used 18 vCPU-hours.", "Its runs, timed or not, include those on the perfect crystal, but not any shared ones behind its element's energy."]}}